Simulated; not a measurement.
{"formula": "La3Si6N11", "space_group": "P4bm", "property": "core-level shift in X-ray photoemission", "of": {"line": "Si 2p", "reference": "silicon, in space group 227"}, "method": {"name": "r²SCAN without spin–orbit coupling, with a core electron taken out of one atom in a supercell of 80 atoms, and the valence electrons relaxed (ΔSCF). Our own script subtracts the reference crystal's result", "program": "VASP 6.6.1, with our DFT code and pydefect 0.10.1 for a charged supercell's images", "known_error": "In our tests on 31 lines of mostly covalent crystals with a gap and no oxygen or halogen, it missed the measured shifts by 0.3 eV on average, usually too high, and by about 0.9 in diamond, AlN and ZnS, while in ionic oxides most shifts were about 1 eV too high."}, "notes": ["The hole leaves the supercell charged. The screening part includes a correction of +0.40 eV for its periodic images, with the electrons' permittivity of 4.9 to 5.2 that our DFT code gives in r²SCAN.", "Counted from the valence band's top, as the known error's measurements of such crystals are too, a shift tells as much of that top as of the atom's charge. Counted from the Fermi level, as most spectra are, the line would lie higher by up to that top's real distance from the conduction band. The top is r²SCAN's, whose error differs between kinds of state, so a small shift between two crystals with unlike tops may be the functional's.", "The reference is counted from its valence band's top, so the shift is higher than it would be from its Fermi level, by up to its gap. The reference's hole is corrected for its periodic images, and that is subtracted with it.", "The sites of Si are numbered as the structure lists them, and a value without a site is the mean over its atoms.", "A positive shift is a higher binding energy than the reference's. The initial-state part is from the level's depth in the ground state, and the screening part is positive where the hole is screened less well than in the reference. Satellites, vibrations and surfaces are left out.", "The level's depth is from the crystal's own cell, and the screening part from two runs of the supercell with the same settings, with the hole and without. There the hole's atom is a species of its own, and the others may have softer PAW files.", "The reference was calculated at its measured structure.", "The remaining notes are on the crystal's structure and ground state.", "The gap in r²SCAN is typically 20 to 30% too narrow, by our tests."], "structure": {"cell": {"a": 10.197, "c": 4.85}, "sites": [["La", "2a", 0, 0, 0], ["La", "4c", 0.181, 0.681, 0.0132], ["Si", "4c", 0.3833, 0.8833, 0.0442], ["Si", "8d", 0.0783, 0.2094, 0.5344], ["N", "2b", 0.5, 0, 0.0696], ["N", "4c", 0.3463, 0.8463, 0.6981], ["N", "8d", 0.0744, 0.233, 0.1817], ["N", "8d", 0.0799, 0.822, 0.6406]], "relaxed_in": "r²SCAN", "starting_structure": "a measured one from the Crystallography Open Database"}, "values": {"binding_energy_from_the_valence_band_top_eV": 99.69, "binding_energy_shift_eV": 0.9, "initial_state_part_eV": -0.42, "screening_part_eV": 1.32, "binding_energy_from_the_valence_band_top_by_site_eV": {"Si1": 99.63, "Si2": 99.72}, "binding_energy_shift_by_site_eV": {"Si1": 0.84, "Si2": 0.92}, "initial_state_part_by_site_eV": {"Si1": -0.48, "Si2": -0.4}, "screening_part_by_site_eV": {"Si1": 1.32, "Si2": 1.32}, "counted_from": "the valence band's top", "reference_counted_from": "the valence band's top"}, "ground_state": {"method": "r²SCAN", "program": "our DFT code", "energy_above_hull_meV_per_atom": 0, "magnetic_order": "none"}, "run_times": {"this_property": ["Our DFT code, r²SCAN DFPT permittivity and Born charges with their ground state (40 atoms, 24 k-points, further k-points of its own for the field's response): 41 s on 16 vCPUs (AMD EPYC).", "Our DFT code, r²SCAN DFPT permittivity and Born charges with their ground state (2 atoms, 9×9×9 k-mesh, further k-points of its own for the field's response): 3 s on 4 vCPUs (AMD EPYC).", "pydefect, image-charge correction, 2 runs: 2 s each on 4 vCPUs (AMD EPYC).", "Its runs, timed or not, include those on its reference."]}}